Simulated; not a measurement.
{"formula": "Y5ScMg4", "space_group": "P4/mmm", "property": "altermagnetism and spin splitting", "method": {"name": "r²SCAN", "program": "dft", "known_error": "Its classing of a given order agreed with a second analysis for all 137 antiferromagnets in our tests, so it is as sure as the calculated order and structure."}, "notes": ["The remaining notes are on the crystal's structure and ground state.", "r²SCAN can give a metal moments that are too large, or that the real one lacks, and can choose the wrong order."], "structure": {"cell": {"a": 3.753, "c": 19.921}, "sites": [["Y", "1a", 0, 0, 0], ["Y", "2g", 0, 0, 0.1957], ["Y", "2g", 0, 0, 0.3947], ["Sc", "1d", 0.5, 0.5, 0.5], ["Mg", "2h", 0.5, 0.5, 0.0982], ["Mg", "2h", 0.5, 0.5, 0.2949]], "relaxed_in": "r²SCAN", "starting_structure": "a calculated one from the Alexandria database"}, "values": {"is_altermagnet": false, "largest_spin_moment_within_a_sphere_μB": 0.4}, "ground_state": {"method": "r²SCAN", "program": "dft", "energy_above_hull_meV_per_atom": 21, "magnetic_order": "antiferromagnetic"}, "notes_on_the_results": {"notes": ["In the calculated order, spins are parallel out to 19.14 Å, and opposed in all of the Sc–Sc pairs at 19.92 Å and in none at 20.21 Å. The real crystal's pattern can be another.", "It isn't an altermagnet, since a translation takes one spin's atoms to the other's, which makes the two spins' bands the same at every k-point. None of the orders that were searched is one."]}}